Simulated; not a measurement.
{"material": "amorphous SiO₂/largely crystalline HfO₂ with an oxide layer of 75% Ba and 25% Gd", "family": "dipole layers between amorphous silica and largely crystalline hafnia", "design": {"dopant": "Gd", "codopant": "Ba", "share": 75}, "added_cations_1e14_per_cm2": {"Ba": 5.44, "Gd": 1.81}, "method": "Learned potentials made this structure. NEP89 quenched the two films, and PET-MAD relaxed them, and then, with every mass set to 25 u, melted the middle of the stack at 5000 K, held it at 3200 K for 4.5 ps, cooled it to 1400 K in 9 ps and then to 100 K, and relaxed it. r²SCAN in VASP at 420 eV (PAW, Γ point, dipole correction) then relaxed it for up to 12 steps, towards 0.12 eV/Å. Atoms tagged 0 stayed where the potentials put them, and those tagged 2 moved as one body. A threshold shift is the vacuum step of a blank, which is the same stack with a layer of HfO₂, less this stack's. The learned potential is poor for open 4f shells, so it melted Y in place of Gd, and only the DFT relaxation tells the two apart. There Gd is trivalent, with its 4f electrons held in the core, so their levels are left out of the gap. Our DFT code has no PAW file of Eu, Gd or Yb with 4f in the core, so VASP calculated these cells. The undoped ones are our DFT code's.", "check_against_measurements": "This method missed its check: for six elements, differences between mean shifts were 0.32 V off, where 0.25 was allowed and predicting no change gives 0.44. That supports a large change's direction, and not its size. The other quantities are unchecked. No measured shift was compared for Ba. Measured with Gd alone, in other stacks: about −0.35 V from a cap of unknown dose, though +0.11 V without the gate's silicon overlayer (Caraveo-Frescas et al., Applied Physics Letters, 2012).", "limits": "There is no silicon channel, gate metal or fixed charge, and the layer was put at the interface by hand. The potentials have no explicit long-range electrostatics. PET-MAD's energies favour large dipoles more than r²SCAN's do, so it probably exaggerates differences between layers. The slab's free faces can set its gap. The melt's height is fixed by an assumed volume for each oxide, which the added thickness mostly repeats.", "note": "This is one small glass. Its step scatters from glass to glass by 0.6 to 1.2 V, depending on the layer, so only the mean of many is a prediction. A state's shares are of its weight inside VASP's PAW spheres, and another division would give other shares.", "zero_of_the_shifts": "The blank only adds HfO₂ to HfO₂, which should shift nothing, yet its vacuum step lies 0.26 ± 0.05 V from that of the stack with no layer, for an unknown cause. So the zero of these shifts is unsure by about that much, and those from the blank were mostly more negative than the measured ones.", "threshold_shift_of_all_cells_V": {"mean": -1.005, "standard_error": 0.079, "cells": 126, "mean_from_the_stack_with_no_layer": -0.74}, "r2SCAN": {"vacuum_step_hafnia_less_silica_eV": 0.287, "slab_gap_eV": 3.925, "highest_filled_state_shares": {"O": 0.95, "Si": 0.0, "Hf": 0.05, "Ba": 0.0, "Gd": 0.0}, "lowest_empty_state_shares": {"O": 0.55, "Si": 0.37, "Hf": 0.03, "Ba": 0.04, "Gd": 0.02}, "threshold_shift_V": -2.211, "largest_force_left_eV_per_angstrom": 0.409, "dopants": {"Ba": {"effective_coordination_number": 6.02, "oxygen_bond_angstrom": 2.734, "share_of_its_oxygens_on_Si": 0.56, "share_of_its_oxygens_on_Hf": 0.44}, "Gd": {"effective_coordination_number": 4.85, "oxygen_bond_angstrom": 2.249, "share_of_its_oxygens_on_Si": 0.33, "share_of_its_oxygens_on_Hf": 0.56}}, "Si_O_Si_bridges": 43, "oxygens_on_one_Si": 9, "O_O_bonds": 0}, "structure_from_the_learned_potentials": {"cell_angstrom": [10.5, 10.5, 30.0], "elements": "O O O O O Si O Si O O O O Si O Si O Si O Si O O O O Si O Si Si Si O Si O O O Si O Si Si O Si Si O O Si O O Si O Si O O O O O O O Si Si O O O O Si O O O O O O Si O O Si O O O O Hf O Hf Hf Hf Hf O O O O O O O Hf O O O O O O Hf O Hf Hf O O O O O O Hf O O O O Hf O Hf O O O Hf O Hf O O O O Hf O O O O O Hf Hf Hf O O Hf Hf O O Hf O Hf Hf Hf Ba O Ba O O O Gd O Ba Gd Ba Ba O O O O Ba", "tags": "11101000101010011001111111101001000111111101001000110011101000000100001011211122222121222121112122121111212211212121222222112212221211111211211211111111111111111", "positions_angstrom": [[4.808, 1.229, 10.874], [2.523, 7.548, 10.11], [3.149, 6.099, 12.205], [7.817, 4.798, 8.201], [0.862, 4.517, 12.003], [1.522, 1.25, 6.45], [5.402, 3.393, 7.944], [4.64, 0.647, 6.582], [5.147, 0.539, 13.504], [2.52, 8.545, 5.63], [3.81, 4.858, 9.94], [1.077, 5.396, 6.931], [4.758, 0.16, 9.655], [9.558, 6.74, 8.162], [8.636, 4.002, 7.045], [9.655, 0.899, 9.615], [1.398, 8.171, 11.39], [3.071, 0.876, 6.336], [10.462, 2.067, 8.804], [2.106, 8.57, 12.714], [7.599, 4.548, 14.756], [7.55, 6.64, 10.051], [8.077, 1.158, 14.239], [10.178, 5.557, 11.655], [1.782, 2.083, 12.173], [7.829, 5.792, 13.774], [9.445, 1.344, 13.42], [1.106, 8.886, 6.348], [5.102, 6.969, 10.602], [4.436, 5.568, 5.949], [0.708, 10.421, 5.888], [0.559, 2.932, 10.016], [4.964, 9.688, 5.948], [10.241, 6.297, 6.743], [1.336, 2.779, 5.845], [7.142, 9.549, 10.951], [3.66, 6.313, 10.75], [9.865, 0.113, 12.349], [5.817, 1.264, 12.229], [9.862, 10.247, 10.749], [6.812, 8.33, 11.979], [9.547, 5.112, 10.237], [2.011, 4.146, 6.477], [0.752, 9.401, 10.537], [1.316, 8.785, 7.974], [4.153, 4.334, 8.429], [9.634, 2.607, 12.377], [5.995, 3.208, 6.42], [0.04, 7.7, 5.965], [4.352, 5.691, 7.57], [0.297, 7.032, 11.513], [9.16, 5.601, 12.862], [7.597, 3.036, 6.314], [9.241, 5.176, 6.076], [3.244, 10.032, 9.699], [0.571, 2.933, 11.643], [6.553, 6.859, 11.308], [9.753, 3.099, 7.786], [6.619, 5.871, 12.585], [5.626, 4.54, 5.555], [3.855, 8.33, 7.869], [4.02, 8.399, 6.239], [4.667, 7.1, 5.503], [5.421, 1.825, 5.816], [1.115, 1.322, 7.995], [5.945, 9.57, 9.865], [2.792, 3.655, 7.83], [5.012, 0.698, 8.166], [2.661, 8.774, 8.892], [3.067, 4.83, 5.435], [6.089, 2.786, 12.595], [8.626, 5.834, 9.131], [4.456, 8.003, 16.671], [3.603, 2.658, 19.371], [2.216, 1.97, 24.563], [3.703, 10.474, 18.56], [4.186, 9.627, 20.357], [7.001, 5.886, 18.585], [7.466, 8.368, 24.136], [2.214, 5.781, 23.041], [0.466, 8.369, 24.139], [0.466, 3.117, 24.139], [7.466, 6.894, 22.748], [9.276, 0.322, 21.003], [0.465, 9.619, 22.554], [7.542, 0.568, 18.747], [0.466, 1.646, 22.749], [5.717, 7.222, 24.562], [0.466, 4.369, 22.556], [2.798, 8.95, 17.384], [9.214, 9.662, 24.51], [1.636, 7.301, 17.385], [2.278, 5.136, 20.818], [1.254, 7.772, 20.318], [9.215, 1.97, 24.562], [6.154, 3.425, 19.831], [3.966, 8.367, 24.14], [7.465, 1.645, 22.748], [2.101, 1.362, 19.068], [5.715, 5.781, 23.041], [5.583, 5.703, 20.968], [0.592, 5.174, 18.721], [6.038, 8.556, 19.885], [7.992, 7.117, 14.649], [2.215, 7.221, 24.565], [9.086, 8.777, 19.509], [5.714, 0.532, 23.038], [9.215, 7.22, 24.564], [5.7, 0.332, 20.934], [2.295, 0.131, 20.829], [3.963, 4.367, 22.557], [0.305, 9.459, 20.361], [7.465, 9.618, 22.553], [2.132, 6.45, 19.151], [3.964, 9.617, 22.555], [2.062, 9.339, 15.658], [2.213, 9.662, 24.513], [2.215, 0.532, 23.039], [0.466, 6.895, 22.75], [9.216, 0.533, 23.037], [5.715, 1.972, 24.563], [5.715, 4.413, 24.515], [3.9, 5.253, 18.592], [9.223, 5.677, 20.974], [7.465, 3.117, 24.139], [3.966, 1.645, 22.75], [8.748, 3.641, 19.566], [3.965, 6.894, 22.752], [7.463, 4.368, 22.556], [2.212, 4.412, 24.516], [7.4, 5.007, 20.354], [9.216, 5.782, 23.04], [7.575, 9.876, 20.355], [9.064, 2.477, 17.094], [0.737, 2.409, 19.956], [0.278, 2.818, 16.16], [4.211, 4.264, 20.385], [9.215, 4.411, 24.512], [1.968, 2.256, 17.129], [7.464, 2.475, 18.462], [5.716, 9.663, 24.512], [0.137, 4.227, 20.362], [5.754, 7.457, 18.236], [3.966, 3.117, 24.14], [9.239, 9.985, 17.087], [6.093, 2.672, 17.043], [9.062, 6.02, 17.03], [8.623, 9.26, 10.406], [0.105, 1.507, 14.606], [7.145, 8.333, 17.187], [6.477, 2.751, 14.813], [0.465, 4.623, 15.629], [6.215, 8.877, 14.832], [4.016, 3.424, 17.193], [2.512, 0.32, 13.756], [3.681, 3.687, 12.661], [7.145, 0.46, 11.708], [4.344, 3.505, 15.097], [0.971, 10.146, 18.515], [3.694, 7.931, 19.225], [1.901, 6.804, 14.724]]}, "structure_after_r2SCAN": {"cell_angstrom": [10.5, 10.5, 30.0], "elements": "O O O O O Si O Si O O O O Si O Si O Si O Si O O O O Si O Si Si Si O Si O O O Si O Si Si O Si Si O O Si O O Si O Si O O O O O O O Si Si O O O O Si O O O O O O Si O O Si O O O O Hf O Hf Hf Hf Hf O O O O O O O Hf O O O O O O Hf O Hf Hf O O O O O O Hf O O O O Hf O Hf O O O Hf O Hf O O O O Hf O O O O O Hf Hf Hf O O Hf Hf O O Hf O Hf Hf Hf Ba O Ba O O O Gd O Ba Gd Ba Ba O O O O Ba", "tags": "11101000101010011001111111101001000111111101001000110011101000000100001011211122222121222121112122121111212211212121222222112212221211111211211211111111111111111", "positions_angstrom": [[4.859, 1.245, 10.822], [2.551, 7.504, 10.068], [3.168, 6.032, 12.196], [7.817, 4.798, 8.201], [0.898, 4.456, 11.973], [1.522, 1.25, 6.45], [5.402, 3.393, 7.944], [4.64, 0.647, 6.582], [5.144, 0.291, 13.318], [2.52, 8.545, 5.63], [3.824, 4.85, 9.929], [1.077, 5.396, 6.931], [4.758, 0.147, 9.649], [9.558, 6.74, 8.162], [8.636, 4.002, 7.045], [9.66, 0.869, 9.566], [1.448, 8.162, 11.362], [3.071, 0.876, 6.336], [10.462, 2.067, 8.804], [2.284, 8.638, 12.574], [7.636, 4.716, 14.827], [7.567, 6.583, 10.088], [8.032, 0.969, 14.04], [10.235, 5.509, 11.592], [1.828, 1.994, 12.23], [7.964, 5.873, 13.776], [9.454, 1.197, 13.355], [1.106, 8.886, 6.348], [5.13, 6.926, 10.638], [4.436, 5.568, 5.949], [0.708, 10.421, 5.888], [0.597, 2.868, 10.04], [4.964, 9.688, 5.948], [10.241, 6.297, 6.743], [1.336, 2.779, 5.845], [7.166, 9.54, 10.83], [3.674, 6.297, 10.754], [9.892, -0.005, 12.256], [5.879, 1.157, 12.189], [9.868, 10.171, 10.656], [6.867, 8.367, 11.911], [9.647, 5.116, 10.148], [2.011, 4.146, 6.477], [0.745, 9.302, 10.435], [1.316, 8.785, 7.974], [4.153, 4.334, 8.429], [9.683, 2.502, 12.365], [5.995, 3.208, 6.42], [0.04, 7.7, 5.965], [4.352, 5.691, 7.57], [0.374, 6.995, 11.596], [9.152, 5.478, 12.74], [7.597, 3.036, 6.314], [9.241, 5.176, 6.076], [3.236, 10.034, 9.687], [0.626, 2.849, 11.677], [6.584, 6.873, 11.338], [9.753, 3.099, 7.786], [6.653, 5.995, 12.693], [5.626, 4.54, 5.555], [3.855, 8.33, 7.869], [4.02, 8.399, 6.239], [4.667, 7.1, 5.503], [5.421, 1.825, 5.816], [1.115, 1.322, 7.995], [5.908, 9.507, 9.808], [2.792, 3.655, 7.83], [5.012, 0.698, 8.166], [2.661, 8.774, 8.892], [3.067, 4.83, 5.435], [6.175, 2.666, 12.604], [8.626, 5.834, 9.131], [4.048, 7.379, 16.252], [3.345, 1.96, 19.074], [1.974, 1.215, 24.078], [3.455, 9.793, 18.109], [3.959, 8.926, 19.913], [6.743, 5.224, 18.209], [7.224, 7.613, 23.651], [1.972, 5.027, 22.556], [0.223, 7.614, 23.654], [0.224, 2.363, 23.653], [7.224, 6.14, 22.263], [9.006, -0.476, 20.526], [0.223, 8.865, 22.069], [7.449, -0.107, 18.245], [0.224, 0.892, 22.264], [5.474, 6.468, 24.077], [0.224, 3.614, 22.071], [2.41, 8.311, 17.048], [8.971, 8.907, 24.025], [1.294, 6.634, 17.005], [1.998, 4.441, 20.361], [0.848, 6.984, 19.784], [8.972, 1.215, 24.077], [5.866, 2.771, 19.327], [3.724, 7.613, 23.655], [7.222, 0.89, 22.263], [1.904, 0.692, 18.656], [5.473, 5.026, 22.555], [5.344, 4.986, 20.524], [0.416, 4.214, 18.169], [5.731, 7.831, 19.427], [8.328, 7.256, 14.504], [1.973, 6.466, 24.08], [8.855, 8.045, 18.943], [5.472, -0.223, 22.553], [8.973, 6.466, 24.079], [5.493, -0.39, 20.436], [2.042, -0.592, 20.374], [3.721, 3.613, 22.072], [0.04, 8.744, 19.884], [7.223, 8.864, 22.068], [1.863, 5.722, 18.698], [3.721, 8.863, 22.07], [1.579, 8.875, 15.413], [1.971, 8.908, 24.028], [1.972, -0.222, 22.554], [0.224, 6.141, 22.264], [8.973, -0.222, 22.552], [5.473, 1.217, 24.078], [5.472, 3.658, 24.03], [3.687, 4.64, 18.219], [9.008, 4.965, 20.465], [7.223, 2.362, 23.654], [3.723, 0.891, 22.265], [8.486, 2.845, 19.318], [3.723, 6.139, 22.267], [7.221, 3.614, 22.07], [1.97, 3.658, 24.03], [7.156, 4.293, 19.933], [8.973, 5.027, 22.555], [7.338, 9.117, 19.791], [8.644, 2.343, 16.669], [0.401, 1.638, 19.42], [0.091, 2.68, 16.21], [3.955, 3.582, 19.987], [8.973, 3.656, 24.027], [1.829, 1.752, 16.804], [7.239, 1.804, 18.079], [5.474, 8.908, 24.027], [-0.117, 3.444, 19.928], [5.364, 6.705, 17.818], [3.723, 2.362, 23.655], [9.165, 9.442, 16.391], [5.87, 1.899, 16.664], [8.914, 5.879, 17.042], [8.625, 9.206, 10.239], [0.008, 1.303, 14.621], [6.722, 7.647, 16.833], [6.714, 2.714, 14.788], [0.337, 4.284, 15.311], [5.844, 8.468, 14.619], [3.902, 2.833, 16.843], [2.464, 0.257, 13.982], [3.804, 3.568, 12.55], [7.208, 0.48, 11.509], [4.454, 3.36, 14.892], [0.751, 9.468, 18.083], [3.34, 7.243, 18.834], [1.607, 6.39, 14.371]]}, "run_times": ["melt and quench of 2 cells with the learned potential PET-MAD, 64 runs (161 atoms): 1,948 to 7,378 s each on 4 vCPUs (AMD EPYC, Intel Xeon).", "r²SCAN relaxation in VASP, 126 runs (161 atoms): 1,208 to 7,001 s each on 16 vCPUs (AMD EPYC, Intel Xeon).", "HSE06 single point in VASP, 4 runs (161 atoms): 1,937 to 2,268 s each on 16 vCPUs (AMD EPYC)."]}